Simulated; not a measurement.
{"material": "amorphous Ge₂₁Te₅₂Se₂₇", "family": "selector and phase-change alloys", "design": {"base": "Te", "second": "Se", "second_percent": 27, "third": "Ge", "third_percent": 21, "fourth": null, "fourth_percent": 0}, "nominal_atomic_percent": {"Ge": 21.0, "Se": 27.0, "Te": 52.0}, "method": "One cell of this glass, which learned potentials quenched from the melt and DFT then relaxed. One cell's values scatter about the glass's. The melts were cooled under a load, which was chosen to bring six trial glasses near their measured densities. So fast a quench leaves more disorder than a real glass has, and the composition may really crystallise or unmix. VASP then calculated the cells in r²SCAN+rVV10 at one k-point, without spin. A cell counts as relaxed if no force is over 0.15 eV/Å. A learned potential proposes how the ions follow a strain or a field, and directions in which it slides are pinned. That can leave one cell's modulus a fifth too high. The moduli are Voigt's averages, an upper bound. Neighbours are counted within 0.4 Å of the sum of their covalent radii but not across four-membered rings, and their means are over the atoms. The mean bond length averages each kind of bond's median. The formation energy is from the elements' crystals and molecules, whose runs had their own cutoff and k-meshes, with no correction. The electrons' responses are plain r²SCAN's. The spectrum is of independent electrons on a finer mesh, with the empty bands raised by HSE06's shift. Tauc's line is fitted where α is 100,000 to 400,000 per cm. The index is at 1550 nm, from that spectrum alone. The index leaves out the defects' absorption, below the Tauc gap or under 0.25 eV in r²SCAN. A nearly gapless cell's index can be a fifth from the others'.", "check_against_measurements": {"summary": "Against measurements on chalcogenide films and glasses, this method's mean error, and its root-mean-square error in a change, were: density 3% low and 4% (32 cases, and 1 with no value); Young's modulus 14% low and 20% (32 cases); index 7% high and 11% (18 cases); dielectric constant κ 4% high and 24% (8 cases, and 2 with no value); Tauc gap 22% low and 29% (27 cases). Over amorphous materials of all sorts, they were 1% high and 2% for 50 bond lengths, and 1% high and 13% for 53 coordination numbers. Between like materials the Tauc gap did no better than predicting no change. There were too few cases to judge dielectric constant κ. No formation energy or thermal conductivity was compared.", "properties": {"density": {"bar": "met", "least_change_taken_as_resolved": "10%"}, "Young's modulus": {"bar": "missed, with an error in a change of 20%, against a bar of 13% and 44% for predicting no change", "least_change_taken_as_resolved": "22%"}, "refractive index": {"bar": "missed, with an error in a change of 11%, against a bar of 3.5% and 22% for predicting no change", "least_change_taken_as_resolved": "13%"}, "mean bond length": {"bar": "missed, with an error in a change of 2.7% among films, against a bar of 2% and 22% for predicting no change", "least_change_taken_as_resolved": "4%"}, "mean coordination number": {"bar": "missed, with an error in a change of 13% (15% among films), against a bar of 10% and 69% for predicting no change", "least_change_taken_as_resolved": "17%"}}, "failed": {"Tauc gap, between like materials": "an error in a change of 29%, against a bar of 9% and 24% for predicting no change"}}, "atoms_in_the_cell": {"Ge": 21, "Se": 27, "Te": 52}, "density_g_per_cm3": 5.181, "youngs_modulus_gpa": 21.223, "mean_coordination": 2.6, "mean_bond_length_angstrom": 2.621, "formation_energy_ev_per_atom": -0.024, "static_dielectric_constant": 26.053, "refractive_index": 4.011, "tauc_gap_ev": 0.659, "bulk_modulus_gpa": 17.423, "shear_modulus_gpa": 8.182, "electronic_dielectric_constant": 15.193, "hse06_gap_between_levels_at_gamma_ev": 0.709, "failures": [], "structure_from_the_learned_potential": {"cubic_cell_side_angstrom": 14.909, "positions_angstrom": {"Ge": [[1.269, 9.682, 3.799], [3.214, 1.482, 3.715], [6.479, 4.244, 10.052], [6.79, 13.798, 14.78], [9.124, 2.957, 12.039], [4.557, 8.515, 3.82], [9.811, 4.169, 9.975], [9.114, 10.903, 1.188], [5.294, 2.471, 13.475], [1.736, 3.454, 12.247], [6.721, 5.344, 2.988], [13.152, 3.374, 11.217], [0.46, 0.366, 2.782], [14.178, 6.997, 2.262], [5.074, 11.818, 13.22], [14.379, 5.639, 13.809], [12.321, 12.809, 2.307], [12.181, 1.807, 12.918], [13.66, 3.711, 3.688], [10.065, 3.879, 4.881], [7.062, 8.554, 1.297]], "Se": [[6.388, 1.226, 0.326], [13.289, 1.537, 2.696], [8.799, 13.322, 1.214], [7.938, 9.959, 3.049], [6.936, 13.178, 12.498], [0.502, 4.973, 2.672], [10.168, 0.84, 12.001], [5.206, 12.241, 0.67], [1.38, 7.008, 13.679], [2.146, 1.585, 1.606], [12.766, 6.546, 0.392], [6.815, 2.222, 11.542], [3.257, 1.61, 12.526], [8.089, 3.484, 8.469], [2.442, 7.783, 4.599], [8.09, 6.428, 1.377], [11.879, 3.315, 9.188], [0.302, 3.451, 14.179], [3.211, 13.026, 12.438], [11.53, 4.705, 3.138], [13.002, 5.668, 11.881], [9.458, 4.236, 13.981], [1.494, 0.336, 4.942], [9.894, 5.675, 6.442], [0.369, 2.595, 10.441], [5.134, 0.142, 3.335], [8.067, 9.67, 14.353]], "Te": [[4.498, 8.529, 1.191], [12.14, 9.786, 13.528], [12.719, 14.225, 9.744], [5.397, 14.538, 5.833], [6.161, 6.859, 5.057], [11.636, 12.597, 7.4], [13.923, 13.179, 5.829], [4.859, 10.808, 5.007], [0.141, 10.682, 9.384], [14.54, 12.65, 11.36], [10.938, 1.741, 6.13], [2.758, 11.938, 7.953], [14.728, 6.484, 9.05], [9.137, 9.529, 6.842], [11.524, 13.899, 14.842], [10.432, 11.286, 5.112], [11.356, 2.888, 0.21], [7.871, 3.14, 3.686], [10.482, 11.838, 12.722], [7.276, 6.19, 11.609], [11.684, 10.231, 1.442], [5.835, 9.006, 8.517], [2.5, 9.54, 11.141], [14.434, 0.216, 7.814], [0.081, 12.882, 1.784], [9.528, 7.525, 4.703], [9.727, 0.135, 4.215], [5.093, 4.933, 14.154], [2.447, 5.904, 11.546], [5.015, 9.303, 12.541], [8.935, 10.049, 10.969], [0.856, 5.683, 6.678], [8.048, 13.303, 5.51], [3.174, 8.496, 8.462], [4.177, 4.507, 9.014], [14.013, 3.547, 6.251], [3.712, 3.746, 4.87], [9.653, 6.761, 10.208], [5.618, 11.851, 8.652], [5.354, 0.089, 9.275], [13.891, 14.885, 13.636], [12.272, 7.716, 8.317], [2.711, 11.828, 3.607], [8.742, 11.828, 8.897], [0.568, 9.065, 1.375], [1.559, 11.351, 13.428], [14.042, 9.914, 5.265], [12.438, 9.757, 10.173], [2.635, 14.546, 8.896], [4.501, 4.371, 1.972], [4.876, 2.213, 7.198], [12.802, 7.504, 4.454]]}}, "structure_relaxed_by_dft": {"cubic_cell_side_angstrom": 14.886, "positions_angstrom": {"Ge": [[1.269, 9.476, 3.922], [3.384, 1.489, 3.684], [6.469, 4.256, 10.132], [6.696, 13.823, 14.827], [9.144, 3.028, 12.079], [4.71, 8.562, 3.771], [9.831, 4.294, 10.058], [9.17, 10.919, 1.077], [5.322, 2.486, 13.471], [1.775, 3.472, 12.229], [6.729, 5.283, 2.896], [13.218, 3.418, 11.141], [0.594, 0.318, 2.81], [13.967, 6.931, 2.29], [4.756, 11.818, 13.523], [14.359, 5.644, 13.815], [12.386, 12.762, 2.222], [12.282, 1.846, 12.826], [13.674, 3.63, 3.751], [9.994, 3.804, 4.877], [7.051, 8.583, 1.192]], "Se": [[6.393, 1.284, 0.392], [13.356, 1.434, 2.83], [8.839, 13.342, 1.057], [7.931, 9.995, 2.94], [6.437, 13.283, 12.549], [0.439, 5.007, 2.698], [10.235, 0.914, 11.93], [5.273, 12.234, 0.95], [1.406, 6.986, 13.741], [2.243, 1.561, 1.599], [12.648, 6.516, 0.351], [6.841, 2.182, 11.559], [3.343, 1.636, 12.403], [8.114, 3.517, 8.563], [2.61, 7.595, 4.481], [8.032, 6.421, 1.244], [11.891, 3.485, 9.142], [0.259, 3.408, 14.108], [2.784, 13.046, 13.071], [11.515, 4.567, 3.16], [13.056, 5.696, 11.838], [9.636, 4.269, 14.024], [1.738, 0.222, 4.91], [9.755, 5.659, 6.387], [0.459, 2.606, 10.386], [5.36, 0.222, 3.352], [8.068, 9.691, 14.237]], "Te": [[4.488, 8.607, 1.096], [12.17, 9.623, 13.075], [12.727, 14.454, 9.533], [5.531, 14.528, 5.888], [6.414, 6.825, 5.024], [11.634, 12.606, 7.293], [13.966, 12.98, 5.743], [4.824, 10.74, 5.195], [0.19, 10.765, 9.223], [14.394, 12.757, 11.21], [10.836, 1.676, 6.13], [2.733, 11.94, 7.878], [14.764, 6.542, 9.01], [8.877, 9.695, 6.878], [11.638, 13.883, 14.723], [10.491, 11.145, 5.099], [11.455, 2.814, 0.201], [7.856, 3.046, 3.587], [10.453, 11.725, 12.568], [7.336, 6.093, 11.792], [11.704, 10.218, 1.296], [5.795, 8.912, 8.807], [2.288, 9.666, 11.068], [14.605, 0.144, 7.599], [0.186, 12.86, 1.695], [9.399, 7.507, 4.644], [9.714, 0.129, 4.12], [5.002, 4.927, 14.103], [2.397, 5.946, 11.521], [4.72, 9.316, 12.779], [8.553, 10.314, 10.961], [0.9, 5.743, 6.615], [8.082, 13.178, 5.34], [3.093, 8.432, 8.439], [4.173, 4.488, 9.073], [14.26, 3.423, 6.258], [3.725, 3.774, 4.868], [9.573, 6.873, 10.244], [5.531, 11.791, 8.727], [5.458, 0.086, 9.185], [13.988, 14.869, 13.57], [12.208, 7.62, 8.384], [2.694, 11.637, 3.668], [8.66, 11.933, 8.745], [0.389, 9.004, 1.51], [1.084, 11.184, 13.362], [14.011, 9.674, 5.438], [12.372, 9.821, 10.044], [2.635, 14.553, 8.882], [4.383, 4.517, 2.016], [5.028, 2.199, 7.211], [12.662, 7.304, 4.576]]}}, "run_times": ["melt and quench on a learned NEP in LAMMPS, and an anneal on PET-MAD-S 1.6, 6 runs (100 atoms): 1,577 to 1,668 s each on 4 vCPUs (AMD EPYC).", "r²SCAN+rVV10 relaxation in VASP, 6 runs (100 atoms): 737 to 2,432 s each on 16 vCPUs (AMD EPYC, Intel Xeon).", "r²SCAN response to a field in VASP, 3 runs (100 atoms): 1,748 to 6,443 s each on 16 vCPUs (AMD EPYC, Intel Xeon).", "r²SCAN+rVV10 force constants in VASP, 3 runs (100 atoms): 665 to 1,038 s each on 16 vCPUs (AMD EPYC).", "r²SCAN+rVV10 elastic constants in VASP, 6 runs (100 atoms): 879 to 2,430 s each on 16 vCPUs (AMD EPYC, Intel Xeon).", "HSE06 levels in VASP, 4 runs (100 atoms): 257 to 323 s each on 16 vCPUs (AMD EPYC).", "r²SCAN optical spectrum in VASP, 4 runs (100 atoms): 539 to 3,117 s each on 16 vCPUs (AMD EPYC, Intel Xeon).", "r²SCAN response to a field in VASP, with no result: 185 s on 16 vCPUs (AMD EPYC)."]}